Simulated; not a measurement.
{"material": "monolayer ZrS₃ on HfTe₂", "family": "contacts to monolayer semiconductors", "design": {"channel": "ZrS3", "contact": "HfTe2", "face": null}, "system": "monolayer ZrS₃ on HfTe₂", "channel": "ZrS₃", "contact": "HfTe₂", "contact_structure": "1T", "contact_face": "(0001)", "method": "One unstrained sheet on a slab of the contact, relaxed in r²SCAN+rVV10 by our DFT code, with 0.1 eV of Gaussian smearing, from a structure that the learned potential PET-MAD had chosen and relaxed. The free sheet's HSE06 band edges, with spin–orbit shifts from r²SCAN in VASP, are placed by the electrostatic potential at the sheet's innermost atoms. The values are the cells' weighted mean.", "check_against_measurements": {"summary": "Against published spectra of 18 monolayers on clean conductors (such as those of Bruix et al.), hole barriers were 0.20 eV off (root mean square, and 0.64 at worst), and the change from one channel to another 0.13 eV off, while three monolayer transistors' electron barriers (Xing et al. and Liu et al.) were 0.16 to 0.63 eV under the calculated ones. The change from one contact to another is much less sure: in those spectra it was 0.23 eV off, no better than predicting no change (0.20), and in devices, mostly of thicker flakes that were calculated as one sheet, it was 0.34 eV off against 0.42, a gain that rests on one laboratory's series, with only 5 of 14 large calculated changes measured at half their size or more. One more measured contact gave no result, as its relaxation didn't settle. A later comparison, with one spectrum each of MoSSe, WSSe, PtTe₂, phosphorene, arsenene and PbI₂ (such as that of Sakano et al.), was worse: their hole barriers were 0.38 eV off (0.73 for phosphorene), and a change of channel 0.41 eV, against 0.73 for predicting none. Beyond those, only the dichalcogenides of Mo and W, PtSe₂, InSe and GaSe were compared. The other properties, the metallic compounds and most of the other contacts weren't.", "properties": {"electron barrier": {"bar": "missed, with an error of 0.23 eV in a change of contact in spectra, against 0.20 for predicting no change, though it met the bar in devices and, over all the spectra, for a change of channel", "least_change_taken_as_resolved": "0.45 eV"}, "hole barrier": {"bar": "missed, with an error of 0.23 eV in a change of contact in spectra, against 0.20 for predicting no change, though it met the bar in devices and, over all the spectra, for a change of channel", "least_change_taken_as_resolved": "0.45 eV"}}, "failed": {"a barrier's change between two contacts, against spectra": "an error in a change of 0.23 eV, against a bar of 0.40 and 0.20 for predicting no change, though it beat that against devices"}}, "limits": "This is an ideal, clean and static contact to an undoped sheet, unlike a metal that is evaporated straight onto one. The free sheet's edges are moved rigidly, which leaves out the contact's screening of the gap and the mixing of their states. Barriers read from transistors can be far lower. Only pure Fe, Co and Ni have spin, and no charge density wave is looked for, though a contact's free top layer can relax into one. The sheet can shift one thin slab's work function by up to about 0.3 eV.", "definitions": "The electron barrier is the sheet's conduction edge less the Fermi level, and the hole barrier the Fermi level less its valence edge. The spacing is between the two facing planes of atoms. The work of separation parts the two without letting either relax.", "free_sheet": {"structure": "ZrSe₃ type", "lattice_A": [3.635, 5.155], "ionisation_energy_eV": 6.634, "electron_affinity_eV": 4.61}, "values": {"electron_barrier_eV": 0.286, "hole_barrier_eV": 1.738, "work_function_of_slab_underside_eV": 4.853, "vacuum_level_change_on_adding_sheet_eV": 0.041, "rigid_work_of_separation_J_per_m2": 0.254, "spacing_between_outer_planes_A": 3.511}, "cells": [{"contact_thickness": "2 layers", "contact_strains": [0.0295, -0.033], "area_A2": 149.89, "weight": 1, "values": {"electron_barrier_eV": 0.286, "hole_barrier_eV": 1.738, "work_function_of_slab_underside_eV": 4.853, "vacuum_level_change_on_adding_sheet_eV": 0.041, "rigid_work_of_separation_J_per_m2": 0.254, "spacing_between_outer_planes_A": 3.511}, "largest_force_eV_per_A": 0.012, "structure_from_learned_potential": {"cell_A": [[0.0, 10.31, 0.0], [-14.539, 0.0, 0.0], [0.0, 0.0, 33.971]], "symbols": ["Zr", "Zr", "S", "S", "S", "S", "S", "S", "Zr", "Zr", "S", "S", "S", "S", "S", "S", "Zr", "Zr", "S", "S", "S", "S", "S", "S", "Zr", "Zr", "S", "S", "S", "S", "S", "S", "Zr", "Zr", "S", "S", "S", "S", "S", "S", "Zr", "Zr", "S", "S", "S", "S", "S", "S", "Zr", "Zr", "S", "S", "S", "S", "S", "S", "Zr", "Zr", "S", "S", "S", "S", "S", "S", "Te", "Te", "Te", "Te", "Te", "Te", "Te", "Te", "Te", "Te", "Te", "Hf", "Hf", "Hf", "Hf", "Hf", "Hf", "Hf", "Hf", "Hf", "Hf", "Hf", "Te", "Te", "Te", "Te", "Te", "Te", "Te", "Te", "Te", "Te", "Te", "Te", "Te", "Te", "Te", "Te", "Te", "Te", "Te", "Te", "Te", "Te", "Hf", "Hf", "Hf", "Hf", "Hf", "Hf", "Hf", "Hf", "Hf", "Hf", "Hf", "Te", "Te", "Te", "Te", "Te", "Te", "Te", "Te", "Te", "Te", "Te"], "positions_A": [[-12.717, 0.292, 25.394], [-10.915, 2.872, 22.607], [-12.735, 1.826, 21.036], [-10.9, 1.322, 26.965], [-12.747, 3.896, 21.018], [-10.899, 4.414, 26.966], [-12.723, 2.869, 24.471], [-10.899, 5.449, 23.519], [-12.716, 5.447, 25.394], [-10.888, 8.032, 22.608], [-12.698, 6.977, 21.057], [-10.899, 6.478, 26.965], [-12.712, 9.045, 21.009], [-10.898, 9.568, 26.965], [-12.706, 8.026, 24.472], [-10.901, 10.603, 23.519], [-9.082, 0.291, 25.389], [-7.281, 2.867, 22.61], [-9.11, 1.829, 21.031], [-7.269, 1.32, 26.966], [-9.098, 3.897, 21.022], [-7.268, 4.412, 26.964], [-9.092, 2.868, 24.468], [-7.265, 5.447, 23.518], [-9.082, 5.447, 25.389], [-7.253, 8.025, 22.602], [-9.072, 7.001, 21.016], [-7.268, 6.476, 26.967], [-9.062, 9.069, 21.028], [-7.266, 9.565, 26.963], [-9.071, 8.024, 24.465], [-7.263, 10.601, 23.518], [-5.448, 0.29, 25.392], [-3.644, 2.864, 22.618], [-5.465, 1.857, 21.002], [-3.635, 1.32, 26.969], [-5.466, 3.924, 21.07], [-3.633, 4.411, 26.967], [-5.458, 2.866, 24.473], [-3.629, 5.447, 23.526], [-5.449, 5.447, 25.393], [-3.62, 8.024, 22.61], [-5.423, 7.003, 21.003], [-3.634, 6.476, 26.971], [-5.432, 9.072, 21.039], [-3.632, 9.565, 26.965], [-5.441, 8.023, 24.468], [-3.629, 10.601, 23.521], [-1.813, 0.291, 25.396], [-0.009, 2.87, 22.614], [-1.82, 1.846, 21.012], [0.003, 1.322, 26.968], [-1.846, 3.914, 21.059], [0.005, 4.414, 26.97], [-1.82, 2.867, 24.476], [0.004, 5.448, 23.527], [-1.813, 5.447, 25.398], [0.014, 8.03, 22.616], [-1.781, 6.984, 21.042], [0.005, 6.478, 26.97], [-1.811, 9.052, 21.021], [0.005, 9.568, 26.968], [-1.806, 8.025, 24.474], [0.003, 10.603, 23.522], [-2.609, 7.363, 17.435], [-1.264, 3.624, 17.431], [0.048, -0.124, 17.471], [-6.576, 8.302, 17.444], [-5.237, 4.562, 17.433], [-3.915, 0.807, 17.468], [-10.531, 9.242, 17.453], [-9.208, 5.492, 17.435], [-7.875, 1.747, 17.45], [-13.176, 6.423, 17.432], [-11.833, 2.685, 17.439], [-4.818, 6.784, 15.688], [-3.484, 3.022, 15.703], [-2.163, 9.595, 15.714], [-8.782, 7.716, 15.693], [-7.451, 3.965, 15.694], [-6.124, 0.214, 15.708], [-12.748, 8.656, 15.708], [-11.414, 4.903, 15.685], [-10.088, 1.148, 15.702], [-0.85, 5.843, 15.685], [-14.049, 2.085, 15.701], [-3.066, 5.247, 13.939], [-1.734, 1.499, 13.948], [-0.42, 8.075, 13.945], [-7.031, 6.19, 13.936], [-5.699, 2.435, 13.945], [-4.377, 9.01, 13.945], [-10.998, 7.134, 13.94], [-9.665, 3.37, 13.938], [-8.34, 9.94, 13.944], [-13.635, 4.308, 13.938], [-12.307, 0.562, 13.945], [-2.643, 7.498, 10.51], [-1.322, 3.749, 10.51], [0.0, 0.0, 10.51], [-6.608, 8.435, 10.51], [-5.287, 4.686, 10.51], [-3.965, 0.937, 10.51], [-10.574, 9.372, 10.51], [-9.252, 5.623, 10.51], [-7.93, 1.874, 10.51], [-13.217, 6.561, 10.51], [-11.895, 2.812, 10.51], [-4.846, 6.873, 8.757], [-3.524, 3.124, 8.757], [-2.203, 9.685, 8.757], [-8.811, 7.81, 8.757], [-7.49, 4.061, 8.757], [-6.168, 0.312, 8.757], [-12.776, 8.748, 8.757], [-11.455, 4.999, 8.757], [-10.133, 1.25, 8.757], [-0.881, 5.936, 8.757], [-14.098, 2.187, 8.757], [-3.084, 5.311, 7.0], [-1.762, 1.562, 7.0], [-0.441, 8.123, 7.0], [-7.049, 6.248, 7.0], [-5.727, 2.499, 7.0], [-4.406, 9.06, 7.0], [-11.014, 7.186, 7.0], [-9.692, 3.436, 7.0], [-8.371, 9.997, 7.0], [-13.657, 4.374, 7.0], [-12.336, 0.625, 7.0]]}, "structure_after_dft": {"cell_A": [[0.0, 10.31, 0.0], [-14.539, 0.0, 0.0], [0.0, 0.0, 33.971]], "symbols": ["Zr", "Zr", "S", "S", "S", "S", "S", "S", "Zr", "Zr", "S", "S", "S", "S", "S", "S", "Zr", "Zr", "S", "S", "S", "S", "S", "S", "Zr", "Zr", "S", "S", "S", "S", "S", "S", "Zr", "Zr", "S", "S", "S", "S", "S", "S", "Zr", "Zr", "S", "S", "S", "S", "S", "S", "Zr", "Zr", "S", "S", "S", "S", "S", "S", "Zr", "Zr", "S", "S", "S", "S", "S", "S", "Te", "Te", "Te", "Te", "Te", "Te", "Te", "Te", "Te", "Te", "Te", "Hf", "Hf", "Hf", "Hf", "Hf", "Hf", "Hf", "Hf", "Hf", "Hf", "Hf", "Te", "Te", "Te", "Te", "Te", "Te", "Te", "Te", "Te", "Te", "Te", "Te", "Te", "Te", "Te", "Te", "Te", "Te", "Te", "Te", "Te", "Te", "Hf", "Hf", "Hf", "Hf", "Hf", "Hf", "Hf", "Hf", "Hf", "Hf", "Hf", "Te", "Te", "Te", "Te", "Te", "Te", "Te", "Te", "Te", "Te", "Te"], "positions_A": [[-12.718, 0.298, 25.289], [-10.914, 2.879, 22.524], [-12.729, 1.817, 20.979], [-10.899, 1.332, 26.858], [-12.736, 3.888, 20.923], [-10.901, 4.416, 26.859], [-12.725, 2.877, 24.395], [-10.898, 5.453, 23.419], [-12.716, 5.453, 25.29], [-10.887, 8.038, 22.527], [-12.697, 6.965, 21.011], [-10.898, 6.488, 26.859], [-12.707, 9.034, 20.916], [-10.9, 9.57, 26.857], [-12.709, 8.034, 24.397], [-10.902, 10.609, 23.42], [-9.083, 0.295, 25.288], [-7.279, 2.865, 22.531], [-9.113, 1.817, 20.98], [-7.265, 1.328, 26.857], [-9.084, 3.888, 20.934], [-7.268, 4.413, 26.859], [-9.093, 2.874, 24.396], [-7.268, 5.448, 23.419], [-9.083, 5.451, 25.29], [-7.251, 8.024, 22.52], [-9.079, 6.993, 20.956], [-7.264, 6.484, 26.859], [-9.053, 9.063, 20.948], [-7.267, 9.566, 26.857], [-9.073, 8.028, 24.393], [-7.263, 10.601, 23.419], [-5.448, 0.291, 25.289], [-3.642, 2.86, 22.532], [-5.47, 1.866, 20.918], [-3.632, 1.327, 26.858], [-5.46, 3.935, 21.017], [-3.632, 4.412, 26.86], [-5.456, 2.865, 24.4], [-3.632, 5.446, 23.424], [-5.449, 5.447, 25.29], [-3.619, 8.021, 22.522], [-5.435, 7.01, 20.919], [-3.632, 6.484, 26.86], [-5.43, 9.081, 20.972], [-3.63, 9.566, 26.859], [-5.441, 8.022, 24.392], [-3.63, 10.599, 23.417], [-1.814, 0.293, 25.29], [-0.008, 2.874, 22.525], [-1.817, 1.856, 20.926], [0.002, 1.331, 26.859], [-1.841, 3.926, 20.994], [0.006, 4.416, 26.86], [-1.819, 2.868, 24.398], [0.005, 5.451, 23.424], [-1.814, 5.449, 25.292], [0.015, 8.035, 22.53], [-1.784, 6.984, 20.972], [0.004, 6.487, 26.86], [-1.813, 9.055, 20.942], [0.005, 9.569, 26.858], [-1.809, 8.027, 24.396], [0.002, 10.607, 23.417], [-2.615, 7.363, 17.436], [-1.272, 3.614, 17.434], [0.039, -0.129, 17.464], [-6.579, 8.297, 17.448], [-5.245, 4.557, 17.434], [-3.92, 0.804, 17.465], [-10.54, 9.236, 17.457], [-9.215, 5.489, 17.434], [-7.881, 1.745, 17.455], [-13.186, 6.42, 17.436], [-11.842, 2.68, 17.442], [-4.827, 6.785, 15.687], [-3.496, 3.028, 15.7], [-2.176, 9.598, 15.707], [-8.793, 7.721, 15.696], [-7.462, 3.97, 15.692], [-6.136, 0.221, 15.711], [-12.757, 8.658, 15.705], [-11.426, 4.908, 15.688], [-10.098, 1.152, 15.705], [-0.859, 5.844, 15.686], [-14.062, 2.09, 15.699], [-3.074, 5.248, 13.948], [-1.744, 1.5, 13.956], [-0.429, 8.07, 13.954], [-7.041, 6.191, 13.947], [-5.709, 2.433, 13.955], [-4.391, 9.008, 13.955], [-11.006, 7.132, 13.951], [-9.676, 3.369, 13.949], [-8.351, 9.94, 13.957], [-13.642, 4.309, 13.947], [-12.315, 0.562, 13.957], [-2.643, 7.498, 10.678], [-1.322, 3.749, 10.678], [0.0, 0.0, 10.678], [-6.608, 8.435, 10.678], [-5.287, 4.686, 10.678], [-3.965, 0.937, 10.678], [-10.574, 9.372, 10.678], [-9.252, 5.623, 10.678], [-7.93, 1.874, 10.678], [-13.217, 6.561, 10.678], [-11.895, 2.812, 10.678], [-4.846, 6.873, 8.93], [-3.524, 3.124, 8.93], [-2.203, 9.685, 8.93], [-8.811, 7.81, 8.93], [-7.49, 4.061, 8.93], [-6.168, 0.312, 8.93], [-12.776, 8.748, 8.93], [-11.455, 4.999, 8.93], [-10.133, 1.25, 8.93], [-0.881, 5.936, 8.93], [-14.098, 2.187, 8.93], [-3.084, 5.311, 7.177], [-1.762, 1.562, 7.177], [-0.441, 8.123, 7.177], [-7.049, 6.248, 7.177], [-5.727, 2.499, 7.177], [-4.406, 9.06, 7.177], [-11.014, 7.186, 7.177], [-9.692, 3.436, 7.177], [-8.371, 9.997, 7.177], [-13.657, 4.374, 7.177], [-12.336, 0.625, 7.177]]}}], "notes_on_the_results": {"notes": ["in the slab's own method the sheet's conduction edge lies at +0.07 eV from the Fermi level, so with 0.1 eV of smearing electrons enter that band and hold the Fermi level there; the electron barrier uses HSE06's edge with its spin–orbit shift, which lies at +0.21 eV from that one"]}, "run_times": ["starting structure from the learned potential PET-MAD (130 atoms): 53 s on 16 vCPUs (AMD EPYC).", "r²SCAN+rVV10 relaxation in our DFT code (130 atoms): 1,452 s on 60 vCPUs (Intel Xeon).", "r²SCAN+rVV10 single point in our DFT code (130 atoms): 406 s on 60 vCPUs (AMD EPYC).", "r²SCAN+rVV10 single points on the whole and its two parts in our DFT code (130 atoms): 194 s on 60 vCPUs (Intel Xeon)."]}